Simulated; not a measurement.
{"formula": "Sr3CuSn3", "space_group": "C2/m", "property": "Bader charges", "method": {"name": "r²SCAN, with Bader's analysis of the density", "program": "our DFT code", "known_error": "In our tests on over 100 crystals, our DFT code's and VASP's mean charges of an element differed by 0.01 e in the median, and by about 0.3 e at most, in perchlorates, where our DFT code's match a calculation with all the electrons."}, "notes": ["Sites are numbered by element in the order of the structure's list, and are given only where an element's atoms differ by 0.05 e or more.", "A Bader charge is not an oxidation state: in a salt it's usually smaller, and in an alloy it also counts how the atoms share the space.", "Our own script averages the atoms' charges, and gives any maximum of the density on a bond between two like atoms of a non-metal or metalloid to those atoms.", "Electrons between the atoms, as in an electride, count as an atom's unless the density has a maximum there.", "The values leave out spin–orbit coupling."], "structure": {"cell": {"a": 11.753, "b": 4.867, "c": 15.935, "beta": 110.83}, "sites": [["Sr", "4i", 0.0414, 0, 0.3874], ["Sr", "4i", 0.096, 0, 0.9184], ["Sr", "4i", 0.2494, 0, 0.2343], ["Cu", "4i", 0.2518, 0, 0.6014], ["Sn", "4i", 0.3597, 0, 0.4594], ["Sn", "4i", 0.386, 0, 0.9224], ["Sn", "4i", 0.4518, 0, 0.7592]], "relaxed_in": "r²SCAN", "starting_structure": "a calculated one from the Alexandria database"}, "values": {"mean_charges_e": {"Sr": 1.34, "Cu": -0.47, "Sn": -1.18}, "charges_of_unlike_sites_e": {"Sn1": -0.81, "Sn2": -1.32, "Sn3": -1.42}, "mean_basin_volumes_Å3": {"Sr": 21.6, "Cu": 22.6, "Sn": 41.8}}, "ground_state": {"method": "r²SCAN", "program": "our DFT code", "energy_above_hull_meV_per_atom": 43, "magnetic_order": "none"}, "run_times": {"this_property": ["Our DFT code, r²SCAN single point with Bader charges (14 atoms, 240 k-points): 24 s on 16 vCPUs (AMD EPYC)."]}}